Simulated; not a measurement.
{"material": "amorphous Zr₆₉Al₁₉Ti₁₂ oxide", "family": "amorphous high-κ oxides", "design": {"base": "Zr", "second": "Ti", "second_percent": 12, "third": "Al", "third_percent": 19, "fourth": null, "fourth_percent": 0, "nitrogen": 0}, "nominal_atomic_percent": {"Al": 6.54, "O": 65.58, "Ti": 4.13, "Zr": 23.75}, "method": "One cell of this glass, which learned potentials quenched from the melt and DFT then relaxed. One cell's values scatter about the glass's. Springs kept the hot anions from pairing. So fast a quench leaves more disorder than a real glass has, and the composition may really crystallise or unmix. VASP then calculated the cells in r²SCAN+rVV10 at one k-point, without spin. A cell counts as relaxed if no force is over 0.15 eV/Å. A learned potential proposes how the ions follow a strain or a field, and directions in which it slides are pinned. That can leave one cell's modulus a fifth too high. The moduli are Voigt's averages, an upper bound. Neighbours are counted within 1.32 times the cation's usual distance to its three nearest anions, and their means are over the cations. The mean bond length averages each kind of bond's median. The formation energy is from the elements' crystals and molecules, whose runs had their own cutoff and k-meshes, with no correction. The electrons' responses are plain r²SCAN's. The spectrum is of independent electrons on a finer mesh, with the empty bands raised by HSE06's shift. Tauc's line is fitted where α is 30,000 to 200,000 per cm, and no gap is given where it ends well below the cells' lowest transitions. The index is at 633 nm, from ε∞ in a finite field, with that spectrum's dispersion.", "check_against_measurements": {"summary": "Against measurements on dense films and bulk glasses of oxides and oxynitrides, this method's mean error, and its root-mean-square error in a change, were: density 1% low and 5% (45 cases); Young's modulus 18% low and 21% (29 cases); index 1% high and 3% (34 cases); dielectric constant κ 3% low and 37% (76 cases); Tauc gap 13% low and 23% (31 cases, and 1 with no value). Over amorphous materials of all sorts, they were 1% high and 2% for 50 bond lengths, and 1% high and 13% for 53 coordination numbers. No formation energy or thermal conductivity was compared.", "properties": {"density": {"bar": "met", "least_change_taken_as_resolved": "12%"}, "Young's modulus": {"bar": "missed, with an error in a change of 21% (23% among films), against a bar of 11% and 64% for predicting no change", "least_change_taken_as_resolved": "26%"}, "refractive index": {"bar": "missed, with an error in a change of 4.1% among films, against a bar of 3.5% and 19% for predicting no change", "least_change_taken_as_resolved": "7%"}, "dielectric constant κ": {"bar": "missed, with an error in a change of 37% (45% among films), against a bar of 15% and 90% for predicting no change", "least_change_taken_as_resolved": "57%"}, "Tauc gap": {"bar": "missed, with an error in a change of 23%, against a bar of 9% and 39% for predicting no change", "least_change_taken_as_resolved": "26%"}, "mean bond length": {"bar": "missed, with an error in a change of 2.7% among films, against a bar of 2% and 22% for predicting no change", "least_change_taken_as_resolved": "4%"}, "mean coordination number": {"bar": "missed, with an error in a change of 13% (15% among films), against a bar of 10% and 69% for predicting no change", "least_change_taken_as_resolved": "17%"}}}, "known_limit": "In the comparison with measurements, five of nine films with much La or Zr had a calculated κ of 1.6 to 1.8 times the measured one, though two of LaLuO₃ had a third too little. So a rise in κ that comes from adding either may not be real.", "atoms_in_the_cell": {"Al": 6, "O": 63, "Ti": 4, "Zr": 23}, "density_g_per_cm3": 4.934, "youngs_modulus_gpa": 144.802, "mean_coordination": 6.03, "mean_bond_length_angstrom": 2.058, "formation_energy_ev_per_atom": -3.559, "static_dielectric_constant": 19.303, "refractive_index": 2.128, "tauc_gap_ev": 4.372, "bulk_modulus_gpa": 116.358, "shear_modulus_gpa": 56.012, "electronic_dielectric_constant": 4.374, "hse06_gap_between_levels_at_gamma_ev": 4.454, "failures": [], "structure_from_the_learned_potential": {"cubic_cell_side_angstrom": 10.516, "positions_angstrom": {"Al": [[0.04, 1.552, 9.486], [3.844, 5.112, 7.62], [10.057, 7.517, 1.02], [9.599, 3.091, 1.611], [3.613, 2.479, 1.696], [4.192, 5.202, 2.917]], "O": [[5.519, 6.226, 3.622], [10.175, 4.627, 7.909], [7.888, 2.746, 1.761], [8.261, 10.471, 2.194], [2.868, 8.602, 0.929], [3.415, 0.887, 0.895], [5.919, 1.017, 2.212], [7.925, 4.523, 3.698], [0.492, 4.453, 5.129], [5.276, 7.887, 0.149], [7.764, 2.941, 6.887], [9.631, 9.786, 7.195], [8.453, 6.499, 5.084], [2.316, 2.268, 5.66], [9.853, 2.941, 10.383], [0.811, 7.23, 6.847], [2.29, 5.35, 9.815], [10.505, 1.863, 2.514], [9.053, 0.429, 9.948], [6.189, 8.859, 2.307], [1.583, 2.476, 8.694], [5.027, 8.058, 7.627], [6.345, 8.751, 5.016], [2.101, 4.823, 7.277], [8.379, 7.921, 0.2], [10.341, 5.891, 0.003], [10.344, 1.874, 5.274], [3.948, 9.744, 6.158], [8.846, 6.824, 2.358], [7.358, 5.161, 8.907], [0.245, 7.105, 4.376], [9.836, 1.931, 7.877], [5.884, 3.869, 5.068], [8.886, 9.719, 4.767], [0.267, 8.242, 9.778], [1.345, 10.078, 4.165], [4.439, 1.354, 7.826], [5.887, 0.131, 10.196], [4.747, 5.895, 9.031], [3.771, 9.739, 3.147], [8.791, 7.319, 7.75], [0.12, 9.148, 1.946], [3.812, 6.097, 6.183], [3.545, 5.955, 1.428], [2.568, 7.595, 9.016], [1.238, 0.316, 9.835], [3.568, 9.945, 9.247], [10.375, 4.433, 2.49], [6.323, 6.339, 6.391], [1.07, 6.943, 1.934], [2.642, 4.843, 3.75], [7.746, 1.495, 4.439], [4.992, 3.808, 7.804], [7.066, 2.652, 9.739], [4.16, 3.02, 10.462], [7.078, 8.968, 8.64], [6.804, 0.556, 6.984], [2.034, 3.33, 1.6], [5.238, 1.301, 4.776], [4.845, 3.605, 2.464], [6.302, 5.426, 0.877], [2.961, 1.888, 3.274], [2.907, 7.533, 4.402]], "Ti": [[6.747, 5.5, 4.818], [9.516, 5.779, 3.696], [1.993, 9.151, 9.9], [3.75, 6.868, 10.308]], "Zr": [[8.802, 1.015, 6.241], [5.801, 2.358, 6.571], [6.789, 10.213, 3.803], [5.359, 9.995, 8.068], [4.65, 7.902, 5.59], [9.025, 9.118, 9.03], [3.177, 1.51, 9.418], [6.943, 7.206, 1.428], [6.716, 6.986, 8.196], [6.553, 2.797, 3.366], [7.422, 1.044, 0.604], [8.588, 3.614, 8.611], [9.615, 7.993, 5.986], [0.775, 6.191, 8.694], [1.982, 8.558, 2.943], [1.869, 6.012, 5.414], [0.842, 3.096, 6.834], [4.67, 9.817, 1.187], [1.478, 5.173, 1.123], [10.007, 0.046, 3.218], [1.359, 3.054, 3.707], [5.73, 4.169, 9.939], [3.25, 0.558, 4.768]]}}, "structure_relaxed_by_dft": {"cubic_cell_side_angstrom": 10.52, "positions_angstrom": {"Al": [[0.046, 1.55, 9.477], [3.845, 5.108, 7.623], [10.055, 7.505, 1.019], [9.613, 3.087, 1.61], [3.615, 2.481, 1.695], [4.193, 5.208, 2.917]], "O": [[5.512, 6.229, 3.634], [10.168, 4.631, 7.899], [7.902, 2.759, 1.764], [8.266, 10.493, 2.2], [2.857, 8.602, 0.923], [3.409, 0.892, 0.896], [5.92, 1.034, 2.2], [7.933, 4.529, 3.71], [0.482, 4.473, 5.122], [5.276, 7.877, 0.146], [7.756, 2.942, 6.9], [9.636, 9.794, 7.203], [8.472, 6.492, 5.098], [2.318, 2.263, 5.664], [9.876, 2.938, 10.387], [0.808, 7.234, 6.855], [2.284, 5.36, 9.812], [10.516, 1.864, 2.516], [9.063, 0.433, 9.948], [6.198, 8.882, 2.288], [1.585, 2.476, 8.688], [5.045, 8.064, 7.627], [6.352, 8.737, 4.99], [2.098, 4.83, 7.273], [8.383, 7.921, 0.207], [10.327, 5.877, 0.001], [10.343, 1.896, 5.277], [3.955, 9.735, 6.149], [8.857, 6.808, 2.361], [7.354, 5.158, 8.912], [0.249, 7.119, 4.373], [9.833, 1.932, 7.878], [5.89, 3.873, 5.072], [8.877, 9.743, 4.77], [0.266, 8.231, 9.8], [1.339, 10.079, 4.17], [4.444, 1.346, 7.827], [5.892, 0.14, 10.201], [4.742, 5.896, 9.028], [3.764, 9.741, 3.139], [8.797, 7.327, 7.756], [0.103, 9.14, 1.953], [3.815, 6.103, 6.194], [3.535, 5.953, 1.432], [2.574, 7.605, 9.008], [1.242, 0.306, 9.809], [3.59, 9.942, 9.283], [10.381, 4.432, 2.488], [6.339, 6.337, 6.402], [1.068, 6.94, 1.93], [2.649, 4.845, 3.76], [7.744, 1.516, 4.443], [4.991, 3.805, 7.809], [7.071, 2.657, 9.754], [4.156, 3.019, 10.46], [7.088, 8.971, 8.674], [6.806, 0.543, 6.969], [2.037, 3.33, 1.598], [5.244, 1.29, 4.77], [4.843, 3.613, 2.458], [6.291, 5.44, 0.874], [2.972, 1.895, 3.276], [2.914, 7.532, 4.396]], "Ti": [[6.751, 5.504, 4.832], [9.528, 5.767, 3.713], [1.997, 9.145, 9.893], [3.748, 6.871, 10.314]], "Zr": [[8.796, 1.018, 6.246], [5.798, 2.351, 6.567], [6.787, 10.227, 3.806], [5.372, 9.995, 8.086], [4.66, 7.898, 5.587], [9.038, 9.12, 9.044], [3.18, 1.512, 9.416], [6.953, 7.211, 1.454], [6.724, 6.991, 8.22], [6.565, 2.808, 3.359], [7.426, 1.051, 0.607], [8.59, 3.613, 8.626], [9.619, 8.005, 5.99], [0.761, 6.186, 8.691], [1.969, 8.55, 2.943], [1.875, 6.024, 5.418], [0.833, 3.101, 6.826], [4.661, 9.821, 1.176], [1.47, 5.171, 1.115], [10.013, 0.047, 3.224], [1.363, 3.058, 3.708], [5.729, 4.172, 9.945], [3.247, 0.551, 4.765]]}}, "run_times": ["melt and quench on the learned potential PET-MAD-S 1.6 (with VASP's single points, to correct its pressure), 6 runs (96 to 104 atoms): 4,837 to 7,237 s each on 4 vCPUs (AMD EPYC, Intel Xeon).", "r²SCAN+rVV10 relaxation in VASP, 6 runs (96 to 104 atoms): 248 to 662 s each on 16 vCPUs (AMD EPYC, Intel Xeon).", "r²SCAN response to a field in VASP, 4 runs (96 to 104 atoms): 1,188 to 2,237 s each on 16 vCPUs (AMD EPYC, Intel Xeon).", "r²SCAN+rVV10 force constants in VASP, 4 runs (96 to 104 atoms): 569 to 934 s each on 16 vCPUs (AMD EPYC, Intel Xeon).", "r²SCAN+rVV10 elastic constants in VASP, 6 runs (96 to 104 atoms): 644 to 1,205 s each on 16 vCPUs (AMD EPYC, Intel Xeon).", "HSE06 levels in VASP, 4 runs (96 to 104 atoms): 251 to 308 s each on 16 vCPUs (AMD EPYC).", "r²SCAN optical spectrum in VASP, 4 runs (96 to 104 atoms): 689 to 1,149 s each on 16 vCPUs (AMD EPYC, Intel Xeon)."]}